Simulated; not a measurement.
{"step": "SiI2CH3* → CH3* + SiI2*", "face": "Mo(110)", "about": "Part of a network of reactions for the thermal atomic layer deposition of Mo on itself. The slab was cut from the crystal at rev-vdW-DF2's lattice (a = 3.149 Å), and is 6.7 Å thick, with its lowest 50% of atoms held. In rev-vdW-DF2's tests of this slab with Cl, CO and an adatom, a finer k-mesh than the energies' moved an energy of adsorption by up to 0.03 eV (1.5%), a wider cell (where the site was the same) by 0.02 eV (0.8%), and more held layers by 0.02 eV (0.9%), where the percentages are of those energies' mean size. ", "method": "Plane-wave PAW DFT in our DFT code. rev-vdW-DF2 made the structures and vibrations, from starts that learned potentials proposed, and r²SCAN+rVV10, optB88-vdW and RPBE are single points on those structures. optB88-vdW is close kin to rev-vdW-DF2, so their agreement shows little, and RPBE has no dispersion, so it binds large fragments too weakly. A star marks what is adsorbed. Each fragment is alone in its cell on a clean face, where a film that grows is crowded and rough. Energies are electronic, with no zero-point energy unless they say so. The slab is Mo64, with its lowest 32 atoms held, in a cell of 1.12 nm² by 25 Å, with a dipole correction. Its k-mesh is 2×2 shifted for structures and 3×3 for energies, which are extrapolated from a Gaussian smearing of 0.2 eV. Each energy had a search for lower electronic states. rev-vdW-DF2's also tested for a magnet, and the other methods have spin only where it found one. Wavenumbers are with the slab held still, so by the reduced mass the stretch of a bond to one of its atoms is too low, by up to about half where that atom is much the lighter. Reactants and products are each at their lowest found, and apart, from runs that aren't among those timed here. Atoms count as bonded within 1.22 times the sum of their covalent radii plus 0.1 Å, and hollows of different stacking aren't told apart.", "search": "The learned potential PET-MAD began 36 scans and 80 guesses with the bonds half made, and refined the lowest. Another learned potential climbed from 32 copies of the lowest tops. DFT tried 2 of the lowest paths, and a lower one may exist. Moves between sites and conformers are taken to be faster than the step. One calculator jumped between all these structures, which is the likely cause of any warning on its trajectory's energy.", "known_errors": ["Against 15 barriers of small molecules on Ru, Rh, Ir and NiAl, derived from measurements (three are those of functionals that match molecular beams, one of them RPBE), the mean absolute error was 0.41 eV (46% of the mean size) in rev-vdW-DF2, 0.50 (55%) in r²SCAN+rVV10, 0.35 (39%) in optB88-vdW and 0.16 (18%) in RPBE. On average rev-vdW-DF2 put the 7 from the gas 0.56 eV (77%) too low, the 5 splittings on the surface 0.29 eV (31%) too low and the 3 recombinations 0.28 eV (22%) too high. In rev-vdW-DF2, 29 differences between them of over 0.2 eV (0.87 on average) were 58% off, and 86% had the right sign. So rev-vdW-DF2 missed our pass mark (0.2 eV and 25%, with differences under 50% off and 85% right in sign). RPBE met it. Trends between faces are barely tested. No measured case had a halogen, a precursor or a large ligand, or was on Mo or a silicide.", "A random 162 steps were searched again on PET-MAD alone, about three times as hard and from another seed. In rev-vdW-DF2 its top was over 0.1 eV lower (about 14% of a typical barrier) in 24, and that much higher in 11. Only 10 of the lower ones were converged saddles that lead to the products, and those were at most 0.5 eV lower.", "As a test of the program alone, VASP made r²SCAN+rVV10 single points on the same structures for 1099 steps of smaller fragments without spin. Its barriers differed from our DFT code's by a mean 0.004 eV (0.6% of their mean size), and by at most 0.03."], "outcome": "The top is a saddle that was converged on DFT's forces, with a negative curvature along its mode. DFT relaxations from its two sides gave the structures before and after it. Those could stop at 0.05 eV/Å, so either may be a shelf and no true minimum.", "top_above_the_reactants_eV": {"rev-vdW-DF2": 0.94, "r²SCAN+rVV10": 1.05, "optB88-vdW": 1.04, "RPBE": 1.25, "range": "0.31 eV, 29% of their mean size (0.11 eV without RPBE)"}, "rates": {"about": "By transition-state theory, at kT/h over the highest in free energy of the top and the two sides, with no tunnelling, diffusion or count of equivalent paths. Where two fragments meet, a constant is per site, and is to be multiplied by both coverages. The adsorbate's atoms vibrate harmonically on a rigid slab, with imaginary modes and those under 50 cm⁻¹ raised to that, which understates the entropy of what is loosely bound.", "°C": [200, 300, 400], "forward": {"rev-vdW-DF2_zero_point_change_to_the_top_eV": -0.08, "rev-vdW-DF2_prefactor_over_the_top_at_300_°C_per_s": "1.5e+12", "log10_rate_constant_per_s": {"rev-vdW-DF2": [2.9, 4.6, 5.7], "r²SCAN+rVV10": [1.8, 3.6, 4.9], "optB88-vdW": [1.9, 3.7, 5.0], "RPBE": [-0.3, 1.9, 3.4], "range": [3.2, 2.7, 2.3], "range_without_RPBE": [1.1, 1.0, 0.8]}}}, "in_rev-vdW-DF2": {"apart": {"SiI2CH3*": "I to 3 Mo (×2)", "CH3*": "C to 3 Mo"}, "along_the_path": {"before": {"eV_against_the_top_on_the_structures_mesh": -0.86, "parting_C1–Si5_Å": 1.92, "bonded": "I to 3 Mo; I to 2 Mo"}, "top": {"eV_against_the_top_on_the_structures_mesh": 0.0, "parting_C1–Si5_Å": 2.54, "bonded": "C to 2 Mo; H to 1 Mo; I to 4 Mo; I to 2 Mo"}, "after": {"eV_against_the_top_on_the_structures_mesh": -4.49, "parting_C1–Si5_Å": 3.52, "bonded": "C to 3 Mo; H to 1 Mo; Si to 4 Mo; I to 3 Mo (×2)"}}, "at_the_top": {"bonds_to_the_slab_Å": {"C1–Mo(s)": [2.35, 2.52], "H3–Mo(s)": [2.12], "I6–Mo(s)": [2.85, 2.89, 3.24, 3.4], "I7–Mo(s)": [2.79, 2.94]}, "own_bonds_Å": {"C1–H2": 1.09, "C1–H3": 1.14, "C1–H4": 1.12, "Si5–I6": 2.78, "Si5–I7": 2.82}, "bader_charge_e": -0.78, "bader_charges_e": {"C1": -0.51, "H2": 0.06, "H3": -0.03, "H4": 0.01, "Si5": 0.44, "I6": -0.39, "I7": -0.37}, "work_function_eV": {"clean": 4.84, "with_it": 4.09}, "d_band_centre_of_the_bonded_atoms_when_clean_eV": -0.21, "largest_move_of_a_slab_atom_Å": 0.09, "wavenumbers_cm-1": "231i 26 44 60 78 91 96 114 154 183 192 246 323 699 777 802 1152 1300 2509 2751 3049", "structure_Å": "C1 0.00 0.00 2.06; H2 0.09 -0.81 2.80; H3 0.94 0.63 1.96; H4 -0.96 0.57 2.13; Si5 0.45 1.92 3.66; I6 -1.45 3.52 2.41; I7 2.54 3.44 2.54; Mo(s) -1.51 -0.21 0.06; Mo(s) 1.20 -0.28 0.06; Mo(s) -2.48 2.37 0.01; Mo(s) -3.39 4.94 0.01; Mo(s) 0.30 2.37 -0.06; Mo(s) -0.67 4.95 0.02; Mo(s) 3.06 2.30 0.05; Mo(s) 2.08 4.94 0.06"}}, "notes": ["SiI2* has no energy, as it relaxed to 2 I* + Si*.", "Past the top further bonds part, to give CH3* + 2 I* + Si*, so the path doesn't end at the equation's products, and any backward rate follows only from detailed balance."], "run_times": ["a search for a fragment's poses with the learned potential PET-MAD (71 atoms): 166 s on 16 vCPUs (AMD EPYC).", "a search for a step's saddles with the learned potential PET-MAD (71 atoms): 3,173 s on 16 vCPUs (Intel Xeon).", "rev-vdW-DF2 search for a saddle and its ends in our DFT code, with the learned potential PET-MAD choosing the steps, 2 runs (71 atoms): 758 to 5,137 s each on 16 vCPUs (AMD EPYC, Intel Xeon).", "rev-vdW-DF2 relaxation of a slab in our DFT code (64 atoms): 29 s on 16 vCPUs (AMD EPYC).", "rev-vdW-DF2 single point on a slab in our DFT code, with a search for lower electronic states, 3 runs (64 to 71 atoms): 20 to 340 s each on 16 vCPUs (AMD EPYC).", "r²SCAN+rVV10 single point on a slab in our DFT code, with a search for lower electronic states, 2 runs (64 to 71 atoms): 166 to 213 s each on 16 vCPUs (AMD EPYC).", "optB88-vdW single point on a slab in our DFT code, with a search for lower electronic states, 2 runs (64 to 71 atoms): 41 to 64 s each on 16 vCPUs (AMD EPYC).", "RPBE single point on a slab in our DFT code, with a search for lower electronic states, 2 runs (64 to 71 atoms): 45 to 166 s each on 16 vCPUs (AMD EPYC, Intel Xeon).", "searches for saddles and their ends with a learned potential, and not DFT (71 atoms): 26 s on one shared H100.", "rev-vdW-DF2 force constants of an adsorbate by finite differences in our DFT code, 2 runs (71 atoms): 397 to 516 s each on 16 vCPUs (Intel Xeon)."]}